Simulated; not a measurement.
{"step": "AlI3* → AlI2* + I*", "covered_by": "CH2CHCH2*, 3 in the cell, or 3.0 a nm²", "face": "RhAl(110)", "about": "Part of a network of reactions for the thermal atomic layer deposition of RhAl on itself. The slab was cut from the crystal at rev-vdW-DF2's lattice (a = 2.990 Å), and is 6.4 Å thick, with its lowest 50% of atoms held and Al and Rh outermost. In rev-vdW-DF2 it had the lowest surface energy of 8 endings of 5 low-index faces that aren't polar, each in its smallest cell, at chemical potentials midway between those of the film's equilibria with its two neighbouring solids. In rev-vdW-DF2's tests of this slab with Cl, CO and an adatom, a finer k-mesh than the energies' moved an energy of adsorption by up to 0.04 eV (2.3%), a wider cell (where the site was the same) by 0.009 eV (0.5%), and more held layers by 0.06 eV (3.7%), where the percentages are of those energies' mean size.", "method": "Plane-wave PAW DFT in our DFT code. rev-vdW-DF2 made the structures and vibrations, from starts that learned potentials proposed, and r²SCAN+rVV10, optB88-vdW and RPBE are single points on those structures. optB88-vdW is close kin to rev-vdW-DF2, so their agreement shows little. RPBE has no dispersion, so it binds large fragments too weakly, to the slab and to each other. A star marks what is adsorbed. Energies are electronic, with no zero-point energy unless they say so. PET-MAD ran with D3 dispersion. The slab is Al32Rh32, with its lowest 32 atoms held, in a cell of 1.01 nm² by 25 Å, with a dipole correction. Its k-mesh is 2×2 shifted for structures and 3×3 for energies, which are extrapolated from a Gaussian smearing of 0.2 eV. Each energy had a search for lower electronic states. rev-vdW-DF2's also tested for a magnet, and the other methods have spin only where it found one. In a bond or a structure the slab's atoms are marked (s) and the layer's (l), and z is from the slab's highest atom under the layer alone. Atoms count as bonded within 1.22 times the sum of their covalent radii plus 0.1 Å, and hollows of different stacking aren't told apart. Wavenumbers are with the slab held still, so by the reduced mass the stretch of a bond to one of its atoms is too low, by up to about half where that atom is much the lighter. The layer is held still too, so the stretch of a heavy atom's bond to one of its light atoms can be several times too low. The layer's copies are spectators, and whatever the equation names is added to them. Every structure has that same count, which stay whole on the slab but are arranged anew, and its energy is taken against the layer alone, as its own search arranged it, which needn't be the lowest way. What is added can squeeze the spectators into the rest of a small cell, which can cost more than on a wide face at this coverage. Only a metal atom that is added, bare or in a complex, may bond to spectators, and not if one of its ligands is their like. Any other bond to one counts as another species, and so as another step. Whether such a layer would form, or last at a process's temperature, isn't tested here. Each reactant and product is at its lowest found, in a cell of its own with the whole layer. But AlI3* was sought by landing the free molecule, so a lower form may lie behind a barrier. A path may pass through such a form, and the values still count from the given one.", "the_layer_alone_in_rev-vdW-DF2": {"copies_by_their_bonds": {"C to 1 Rh (×3)": 3}}, "search": "The learned potential PET-MAD began 18 scans and 40 guesses with the bonds half made, tried tops in 32 further arrangements of the spectators, and refined the lowest. DFT tried 5 of its lowest paths, and a lower one may exist. Moves between sites, of the spectators too, are taken to be faster than the step.", "known_errors": ["Against 15 barriers of small molecules on Ru, Rh, Ir and NiAl, derived from measurements (three are those of functionals that match molecular beams, one of them RPBE), the mean absolute error was 0.41 eV (46% of the mean size) in rev-vdW-DF2, 0.50 (55%) in r²SCAN+rVV10, 0.35 (39%) in optB88-vdW and 0.16 (18%) in RPBE. On average rev-vdW-DF2 put the 7 from the gas 0.56 eV (77%) too low, the 5 splittings on the surface 0.29 eV (31%) too low and the 3 recombinations 0.28 eV (22%) too high. In rev-vdW-DF2, 29 differences between them of over 0.2 eV (0.87 on average) were 58% off, and 86% had the right sign. So rev-vdW-DF2 missed our pass mark (0.2 eV and 25%, with differences under 50% off and 85% right in sign). RPBE met it. Trends between faces are barely tested. No measured case had a halogen, a precursor or a large ligand, or was on Mo or a silicide.", "In all 26 whole reactions that were checked against tabulated enthalpies (of metal halides, carbonyls and RuO₄), all four methods put the way from the gaseous precursor to the film too far uphill, by a mean 1.6 to 1.9 eV a molecule (47% to 57% of the mean size). Their spread doesn't show this error, and how it's shared among the steps is unknown.", "That check is of clean faces. Among spectators only two values were checked, water's binding among O on Ru and CO's barrier to burning among O on Rh (with 0.44 of a layer, against the measured 0.5), and the mean absolute error was 0.18 eV (20% of the mean size) in rev-vdW-DF2, 0.33 (37%) in r²SCAN+rVV10, 0.18 (21%) in optB88-vdW and 0.27 (30%) in RPBE. These are too few for a pass.", "A lower arrangement may exist. A fragment that is no step's reactant has seldom had such a start.", "Of 161 random states and tops on covered faces, a search twice as long from another seed found one lower by over 0.1 eV for 29 (18%), by 1.12 eV at most, and only a higher one for 25. It found one for 1 of the 2 that had none.", "In 14 random cases with no spin in the narrower cells, VASP's r²SCAN+rVV10 gave the saddles' heights over their two ends within 0.008 eV of this program's on average (1.0% of their mean size), and 0.04 eV at worst."], "outcome": "On the lowest proposed path DFT found no saddle, and its products relaxed straight back to the reactants. The path may rise further, so the barrier is a lower bound for it. The top is no stationary point: DFT relaxed it with its reacting coordinates held where PET-MAD's path was highest, and with springs on any other bond within the adsorbate that was about to part.", "top_above_the_reactants_eV": {"covered": {"rev-vdW-DF2": 0.82, "r²SCAN+rVV10": 0.86, "optB88-vdW": 0.77, "RPBE": 0.91, "range": "0.14 eV, 17% of their mean size (0.09 eV without RPBE)"}}, "top_above_the_free_molecule_eV": {"covered": {"rev-vdW-DF2": -1.54, "r²SCAN+rVV10": -1.79, "optB88-vdW": -1.58, "RPBE": 0.53, "range": "2.32 eV, 171% of their mean size (0.25 eV without RPBE)", "signs": "differ, but only by RPBE's"}}, "entrance": "PET-MAD pressed the molecule through the layer onto the slab and lifted it off in several ways, and DFT relaxed only the highest point of the lowest one or two, with the height of its centre held and springs that keep its bonds from stretching far, which can raise it. A point whose layer then moved by over 0.8 Å is passed over, so the easiest way in may be lower. It lay 5.5 Å from the slab, and at -0.49 eV against the free molecule in rev-vdW-DF2. So no clear barrier over the gas was seen, but the potential may hide one further in. The layer moved by up to 0.3 Å in that relaxation, so a point further in may lie higher.", "rates": {"about": "By transition-state theory, at kT/h over the highest in free energy of the top and the two sides, with no tunnelling, diffusion or count of equivalent paths. Where two fragments meet, a constant is per site, and is to be multiplied by both coverages. The adsorbate's atoms vibrate harmonically on a rigid slab, with imaginary modes and those under 50 cm⁻¹ raised to that, which understates the entropy of what is loosely bound. They leave out the layer's own vibrations and the entropy of its arrangements. The products apart have no energy here, so no rise to them is counted.", "°C": [200, 300, 400], "forward": {"rev-vdW-DF2_zero_point_change_to_the_top_eV": -0.01, "rev-vdW-DF2_prefactor_over_the_top_at_300_°C_per_s": "1.9e+12", "log10_rate_constant_per_s": {"rev-vdW-DF2": [3.6, 5.1, 6.2], "r²SCAN+rVV10": [3.2, 4.8, 5.9], "optB88-vdW": [4.1, 5.6, 6.6], "RPBE": [2.6, 4.3, 5.5], "range": [1.5, 1.3, 1.1], "range_without_RPBE": [0.9, 0.8, 0.7]}}, "from_the_gas": {"about": "Of an ideal gas that is trapped at every collision, and then either leaves or takes this step, on 15 sites a nm². It assumes a free way to where the path begins, which may be a ready hole in the layer, so the real chance may be orders of magnitude lower.", "collisions_per_site_and_s_at_10_Pa": [4000.0, 3600.0, 3400.0], "log10_chance_per_collision_if_the_way_in_is_free": {"rev-vdW-DF2": [0.0, 0.0, 0.0], "r²SCAN+rVV10": [0.0, 0.0, 0.0], "optB88-vdW": [0.0, 0.0, 0.0], "RPBE": [-11.7, -10.5, -9.6], "range": [11.7, 10.5, 9.6], "range_without_RPBE": [0.0, 0.0, 0.0]}}}, "in_rev-vdW-DF2": {"apart": {"AlI3*": "Al to 1 Rh; I to 1 Rh"}, "along_the_path": {"before": {"eV_against_the_top_on_the_structures_mesh": -0.51, "parting_Al1–I2_Å": 3.24, "bonded": "Al to 2 Al and 2 Rh; I to 1 Al and 2 Rh"}, "top": {"eV_against_the_top_on_the_structures_mesh": 0.0, "parting_Al1–I2_Å": 4.53, "bonded": "Al to 1 Rh; I to 1 Al and 2 Rh"}}, "at_the_top": {"bonds_to_the_slab_Å": {"Al1–Rh(s)": [2.37], "I2–Rh(s)": [2.79, 2.91], "I2–Al(s)": [3.16]}, "own_bonds_Å": {"Al1–I3": 2.6, "Al1–I4": 2.58}, "bader_charge_e": 0.09, "bader_charges_e": {"Al1": 1.73, "I2": -0.29, "I3": -0.68, "I4": -0.67}, "work_function_eV": {"the_layer_alone": 3.93, "with_it": 4.93}, "wavenumbers_cm-1": "29 35 50 56 58 71 98 103 108 141 283 370", "to_the_nearest_spectators_Å": ["I2–H(l) 2.42", "I2–H(l) 2.59", "I3–H(l) 2.73"], "structure_Å": "Al1 0.00 0.00 2.28; I2 -2.55 -3.74 2.24; I3 -2.13 0.23 3.75; I4 1.55 -0.85 4.16; Rh(s) 0.06 0.09 -0.09; Al(s) -0.83 -4.80 -0.20; Rh(s) -1.68 -2.36 -0.17; Rh(s) -3.39 -4.73 -0.22; H(l) -2.90 -6.10 2.64; H(l) -4.25 -1.79 2.14; H(l) -3.62 2.15 2.50"}}, "notes": ["On the clean face's lowest proposed path DFT found no saddle, as it only falls towards the products, so there is no top to compare."], "doubts": ["Some of these results are doubtful; see the notes after them."], "notes_on_the_results": {"doubts": ["In rev-vdW-DF2 3 of 4 starts of AlI3* on the clean face didn't stay as they were. The lowest of those became AlI2* + I*, 0.26 eV below the given state, which may be short-lived.", "On PET-MAD 93 of 112 starts of AlI3* on the clean face broke up, so it may split as it lands. Its state is only the lowest that stayed whole.", "Another path has a saddle in rev-vdW-DF2, at +0.89 eV from this top."]}, "run_times": ["a search for a fragment's layers with the learned potential PET-MAD (144 atoms): 6,071 s on 16 vCPUs (AMD EPYC).", "anneals by molecular dynamics, and relaxations with a learned potential, and not DFT (88 atoms): 100 s on one shared H100.", "relaxations with a learned potential, and not DFT (88 atoms): 2 s on one shared H100.", "rev-vdW-DF2 relaxation of a slab in our DFT code, 5 runs (88 atoms): 99 to 214 s each on 16 vCPUs (AMD EPYC, Intel Xeon).", "rev-vdW-DF2 single point on a slab in our DFT code, with a search for lower electronic states, 3 runs (88 to 92 atoms): 27 to 237 s each on 16 vCPUs (AMD EPYC, Intel Xeon).", "a search for a fragment's poses with the learned potential PET-MAD (68 atoms): 393 s on 16 vCPUs (AMD EPYC).", "a search for a step's saddles with the learned potential PET-MAD, 2 runs (68 to 92 atoms): 464 to 1,079 s each on 16 vCPUs (AMD EPYC, Intel Xeon).", "a search for a fragment's poses among spectators with the learned potential PET-MAD (92 atoms): 856 s on 16 vCPUs (AMD EPYC).", "rev-vdW-DF2 search for a saddle and its ends in our DFT code, with the learned potential PET-MAD choosing the steps (92 atoms): 765 s on 16 vCPUs (AMD EPYC).", "r²SCAN+rVV10 single point on a slab in our DFT code, with a search for lower electronic states, 2 runs (88 to 92 atoms): 136 to 237 s each on 16 vCPUs (AMD EPYC, Intel Xeon).", "optB88-vdW single point on a slab in our DFT code, with a search for lower electronic states, 2 runs (88 to 92 atoms): 46 to 139 s each on 16 vCPUs (AMD EPYC, Intel Xeon).", "RPBE single point on a slab in our DFT code, with a search for lower electronic states, 2 runs (88 to 92 atoms): 42 to 46 s each on 16 vCPUs (AMD EPYC, Intel Xeon).", "rev-vdW-DF2 force constants of an adsorbate by finite differences in our DFT code (92 atoms): 230 s on 16 vCPUs (AMD EPYC)."]}